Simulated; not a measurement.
{"formula": "Y2Fe6Co6P7", "space_group": "P-6", "property": "magnetic moments under pressure", "method": {"name": "r²SCAN, from cells of slightly less and more volume with the shape and atoms relaxed, at 0 K", "program": "dft", "known_error": "In our tests of r²SCAN on three strongly magnetic metals, the net moment's fall with pressure was within 12% of the measured one in two of them, but three times too small in YFe₂, and in 29 crystals whose d ln m/d ln V was 1 or more, another meta-GGA found no magnetic order in half, and typically differed by a factor of two in the rest."}, "notes": ["The remaining notes are on the crystal's structure and ground state.", "r²SCAN puts the magnetic metals Cr, Fe and Co too low in energy beside many of their compounds, so one that has been made can seem unstable, most of all where that element is among its competing phases.", "r²SCAN can give a metal moments that are too large, or that the real one lacks, and can choose the wrong order."], "values": {"log_moment_slope_with_log_volume": 3.75, "hydrostatic_bulk_modulus_GPa": 171}, "structure": {"cell": {"a": 8.976, "c": 3.61}, "sites": [["Y", "1a", 0, 0, 0], ["Y", "1d", "1/3", "2/3", 0.5], ["Fe", "3j", 0.1002, 0.3823, 0], ["Fe", "3j", 0.4496, 0.2412, 0], ["Co", "3k", 0.0377, 0.7643, 0.5], ["Co", "3k", 0.5102, 0.0599, 0.5], ["P", "1f", "2/3", "1/3", 0.5], ["P", "3j", 0.0692, 0.6223, 0], ["P", "3k", 0.2569, 0.0366, 0.5]], "relaxed_in": "r²SCAN", "starting_structure": "a guess, made by putting other elements into another crystal's structure, and relaxing or resizing it with learned potentials"}, "ground_state": {"method": "r²SCAN", "program": "dft", "energy_above_hull_meV_per_atom": 22, "magnetic_order": "ferrimagnetic"}, "notes_on_the_results": {"notes": ["With 2% less and more volume (steps of 0.02 in ln V), and the shape and atoms relaxed, in the same magnetic order, the pressure changes by +3.61 and −3.21 GPa, which is a bulk modulus of 171 GPa. Each 1% of volume changes a by 0.34% and c by 0.31%.", "The integral of the spin density's size, which is 0.68 μB per atom, changes by −7.40% when squeezed and by +7.58% when stretched, so d ln m/d ln V is 3.75. The net moment changes by −0.006 and +0.011 μB per formula unit."]}, "run_times": {"this_property": ["r²SCAN relaxation in a fixed cell, 5 runs (21 atoms, 504 k-points, spin-polarised): from 1.7 min (2 steps) to 5.2 min (4 steps) on 16 vCPUs (Intel Xeon), summing to 16 min."]}}